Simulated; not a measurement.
{"molecule": "Ga(OEt)", "what": "How ethoxogallium ionises, takes up an electron and breaks into ions, in the gas", "formula": "C2H5GaO", "ligands": {"OEt": "ethoxo"}, "about": "Each species is calculated as one molecule in vacuum, in its lowest form found. Molecules are chosen to fill series, and some have never been made.", "series": ["The ions of M(OEt), in the gas", "The ions of GaX, in the gas", "The ions of GaHₙ(OEt), in the gas", "The ions of GaMeₙ(OEt), in the gas", "The ions of GaClₙ(OEt), in the gas", "The ions of Ga(OEt)ₙ, in the gas", "Ions by the loss of OEt from M(OEt), in the gas", "Ions by the loss of X from GaX, in the gas", "Ions by the loss of OEt from GaHₙ(OEt), in the gas", "Ions by the loss of OEt from GaMeₙ(OEt), in the gas", "Ions by the loss of OEt from GaClₙ(OEt), in the gas", "Ions by the loss of OEt from Ga(OEt)ₙ, in the gas"], "method": {"program": "PySCF 2.15.1, with density fitting. Our own code converges most of its orbitals, by direct minimisation, moves the atoms, and does some of its sums in a faster order.", "structures": "Relaxed in ωB97X-D3(BJ) and def2-TZVP (def2-SVP on C and H past 12 atoms), with core potentials beyond Kr, and with diffuse s and p functions for an anion. Differences of its forces gave the harmonic vibrations. Hirshfeld's charges and spins rest on spherical, spin-restricted Hartree–Fock atoms in their ground configurations, with fractional fillings.", "search": "A neutral's shapes, conformers and spins were searched with the learned potential OrbMol-v2, and then with DFT. Each ion was relaxed in its likely spins, first in def2-SVP, from the neutral's structure, from forms that the potential proposed and, with up to 8 atoms, from stretched and bent ones. It's the lowest form that any start reached, even if its bonds changed. Other isomers weren't searched for, and may lie lower.", "energies": "Differences of single points on those structures, with all electrons and scalar relativity (X2C), in x2c-TZVPPall with diffuse s, p and d functions (on H, x2c-TZVPall with a diffuse s). Each electronic state is the lowest found in ωB97X-D3(BJ), and the other methods start from it. Open shells are unrestricted, and so is a singlet where that was found to lower it. The main method is ωB97M-V, whose VV10 term is added after convergence, and B2GP-PLYP is a double hybrid. Each species has the spin that is lowest in ωB97M-V, unless all three other functionals put another lower. PBE0, and r²SCAN more so, tend to spread a hole or an extra electron too widely, which makes such ions too stable. An anion counts only if it holds its electron, in ωB97M-V and at its own structure, since the energy of one that doesn't depends on the basis.", "CCSD(T)": "On BHandHLYP's determinant of the same state, in x2c-QZVPPall with diffuse s to f functions (on H, x2c-TZVPPall with diffuse s and p). The empty orbitals are cut to the natural ones with fillings over about 10⁻⁴, and MP2 adds the rest. The valence is correlated, with the outer core of groups 1 to 12 and the filled d shell of groups 13 and 14. It isn't extrapolated to a complete basis.", "shared_terms": "Every method's value includes the same spin–orbit shift, from two-component X2C with Boettger's screening, in a split-valence basis, with 30% exact and 70% non-collinear Slater exchange, whose spin part is scaled where a transition metal's spin would otherwise change. In tests that scaling itself lowered a state by up to 0.14 eV (2% of an ionisation energy), and which states had it isn't recorded. The shift can also miss much of a degenerate level's lowering, which matters most in small radicals of heavy metals. Adiabatic values and thresholds are for 0 K, with the same unscaled zero-point energies. Vertical ones have none. An affinity is positive where the anion lies below the neutral.", "neutrals_whose_search_was_refined_in_PBE0-D3(BJ)_in_dft": ["Ga(OEt)", "OEt"]}, "checks_against_measurements": ["On 58 measured vertical ionisation energies of main-group molecules (all closed-shell, and mostly halides, hydrides and organics), ωB97M-V is off by a mean of 0.14 eV (1.3%), which passes the limit of 3% that was set beforehand, as do its trends. It had no case like this one, so this counts as unchecked.", "On 34 measured adiabatic ionisation energies of main-group molecules (mostly small hydrides, halides and alkyls, and none of Ga, In, Sn or Zn), ωB97M-V is off by a mean of 0.16 eV (1.6%), which passes the limit of 3% that was set beforehand, as do its trends. It had no case like this one, so this counts as unchecked.", "On 16 measured thresholds of dissociative ionisation (of halomethanes, three hydrides and three carbonyls), ωB97M-V is off by a mean of 0.25 eV (2.1%), which passes the limit of 3% that was set beforehand, as do its trends. It had no case like this one, so this counts as unchecked.", "Vertical affinities and the other thresholds have no check of their own."], "check_of_the_search": "120 of these molecules, of up to 25 atoms, were drawn at random and calculated again from other starts, with twice the search. Of 63 main-group ones, 59 kept their ionisation energies and adiabatic affinity within 0.05 eV (about 0.5% of an ionisation energy), and in 1 a value changed by over 0.2 eV or only one search found the ion. Of 57 with a transition metal, 54 kept their ionisation energies and adiabatic affinity within 0.05 eV (about 0.5% of an ionisation energy), and in none a value changed by over 0.2 eV or only one search found the ion.", "check_in_a_second_code": "Psi4 1.11 repeated ωB97M-V's single points for 56 small molecules drawn at random, from its own first guess and with no search for the electronic state. Of 99 adiabatic ionisation energies and affinities, 88 agree within 0.02 eV (about 0.2% of an ionisation energy, or 1% of an affinity), and 9 differ by over 0.1 eV. In 8 of those Psi4's total energies are the higher, as they would be if it stopped in a higher state. The median difference is 0.3 meV. ", "doubts": ["One determinant may give only part of the spin–orbit lowering of the free Ga⁻, so thresholds that produce it may be too high.", "Some of these results are doubtful; see the notes after them."], "ionisation": {"vertical_ionisation_energy": {"eV": {"ωB97M-V": 9.21, "PBE0-D3(BJ)": 9.0, "r²SCAN-D4": 8.96, "B2GP-PLYP-D3(BJ)": 9.24, "CCSD(T)": 9.31}, "agreement": "They agree on its sign, and span 0.35 eV (4% of ωB97M-V's).", "of_which_eV": {"spin–orbit": 0.0}}, "adiabatic_ionisation_energy": {"eV": {"ωB97M-V": 8.79, "PBE0-D3(BJ)": 8.7, "r²SCAN-D4": 8.79, "B2GP-PLYP-D3(BJ)": 8.97, "CCSD(T)": 9.03}, "agreement": "They agree on its sign, and span 0.33 eV (4% of ωB97M-V's).", "of_which_eV": {"zero-point": -0.11, "spin–orbit": 0.0}}, "the_ion's_relaxation_from_the_neutral's_structure_in_ωB97M-V_eV": -0.3, "the_orbital_that_is_emptied_in_ωB97M-V": {"percent_on": {"O 2p": 44, "Ga 4s": 30, "Ga 4p": 11, "C 2p": 8}, "rms_radius_Å": 1.9, "without_that_electron_it_is_a": "doublet"}}, "attachment": {"notes": ["At the neutral's structure, Ga(OEt)⁻ isn't bound in these calculations, so no vertical affinity is given.", "The lowest form found of Ga(OEt)⁻ doesn't hold its electron in ωB97M-V."]}, "breaking": {"a_threshold_is": "The least energy that an electron has to bring, for two parts at rest in their lowest forms. An ion can appear later than that, since no barrier or rate of breaking is calculated, and attachment happens only at the molecule's resonances, which aren't calculated either. A negative threshold means that the step gives out energy. To break a bond into neutrals or an ion pair, an electron usually has to excite the molecule first, which can take several eV more than the energy given. Only the breaks that are listed were calculated, and another, such as one within a ligand or the loss of H2 or HX, may need less.", "breaks": [{"parts": [{"species": "Ga", "name": "gallium atom", "spins": {"Ga": "doublet", "Ga⁺": "singlet", "Ga⁻": "triplet"}, "in_ωB97M-V_eV": {"adiabatic ionisation energy": 5.92, "adiabatic electron affinity": 0.18}}, {"species": "OEt", "name": "ethoxyl radical", "spins": {"OEt": "doublet", "OEt⁺": "singlet", "OEt⁻": "singlet"}, "in_ωB97M-V_eV": {"adiabatic ionisation energy, to OEt⁺ (rearranged)": 6.28, "adiabatic electron affinity": 1.55}, "notes": ["OEt⁺ has 1 stretched or broken C–H bond (1.89 Å) and 1 new O–H contact at a bonding distance (0.98 Å).", "In the search's def2-SVP, the lowest form with the neutral's bonds is a triplet 3.9 eV higher, which may not be a minimum."]}], "thresholds": [{"bond dissociation energy at 0 K": "Ga(OEt) → Ga + OEt", "eV": {"ωB97M-V": 3.98, "PBE0-D3(BJ)": 3.87, "r²SCAN-D4": 3.92, "B2GP-PLYP-D3(BJ)": 4.14, "CCSD(T)": 4.14}, "agreement": "They agree on its sign, and span 0.27 eV (7% of ωB97M-V's).", "of_which_eV": {"zero-point": -0.14, "spin–orbit": -0.07}}, {"dissociative ionisation": "e⁻ + Ga(OEt) → Ga⁺ + OEt + 2 e⁻", "eV": {"ωB97M-V": 9.9, "PBE0-D3(BJ)": 9.91, "r²SCAN-D4": 10.08, "B2GP-PLYP-D3(BJ)": 10.09, "CCSD(T)": 10.11}, "agreement": "They agree on its sign, and span 0.21 eV (2% of ωB97M-V's).", "of_which_eV": {"zero-point": -0.14, "spin–orbit": 0.0}, "dissociation_energy_of_Ga(OEt)⁺_into_these_in_ωB97M-V_eV": 1.11}, {"dissociative ionisation": "e⁻ + Ga(OEt) → Ga + OEt⁺ (rearranged) + 2 e⁻", "eV": {"ωB97M-V": 10.26, "PBE0-D3(BJ)": 10.27, "r²SCAN-D4": 10.36, "B2GP-PLYP-D3(BJ)": 10.43, "CCSD(T)": 10.45}, "agreement": "They agree on its sign, and span 0.19 eV (2% of ωB97M-V's).", "of_which_eV": {"zero-point": -0.02, "spin–orbit": -0.07}, "dissociation_energy_of_Ga(OEt)⁺_into_these_in_ωB97M-V_eV": 1.47}, {"dissociative attachment": "e⁻ + Ga(OEt) → Ga⁻ + OEt", "eV": {"ωB97M-V": 3.81, "PBE0-D3(BJ)": 3.54, "r²SCAN-D4": 3.5, "B2GP-PLYP-D3(BJ)": 3.97, "CCSD(T)": 3.88}, "agreement": "They agree on its sign, and span 0.47 eV (12% of ωB97M-V's).", "of_which_eV": {"zero-point": -0.14, "spin–orbit": -0.02}}, {"dissociative attachment": "e⁻ + Ga(OEt) → Ga + OEt⁻", "eV": {"ωB97M-V": 2.44, "PBE0-D3(BJ)": 2.41, "r²SCAN-D4": 2.42, "B2GP-PLYP-D3(BJ)": 2.54, "CCSD(T)": 2.48}, "agreement": "They agree on its sign, and span 0.13 eV (5% of ωB97M-V's).", "of_which_eV": {"zero-point": -0.13, "spin–orbit": -0.07}}, {"ion pair": "e⁻ + Ga(OEt) → Ga⁺ + OEt⁻ + e⁻", "eV": {"ωB97M-V": 8.35, "PBE0-D3(BJ)": 8.45, "r²SCAN-D4": 8.59, "B2GP-PLYP-D3(BJ)": 8.48, "CCSD(T)": 8.46}, "agreement": "They agree on its sign, and span 0.24 eV (3% of ωB97M-V's).", "of_which_eV": {"zero-point": -0.13, "spin–orbit": 0.0}}]}], "notes": ["In ωB97M-V the lowest dissociative ionisation here is e⁻ + Ga(OEt) → Ga⁺ + OEt + 2 e⁻, at 9.90 eV. It's the lowest in the other methods too.", "In ωB97M-V the lowest dissociative attachment here is e⁻ + Ga(OEt) → Ga + OEt⁻, at 2.44 eV. It's the lowest in the other methods too."]}, "structures": [{"species": "Ga(OEt)", "spin": "singlet", "in_ωB97X-D3(BJ)": {"parts": [{"part": "Ga", "count": 1, "Hirshfeld_charge_e": 0.28}, {"part": "OEt", "count": 1, "distances_Å": {"Ga–O": 1.798}, "Hirshfeld_charge_e": -0.28}], "zero_point_energy_eV": 1.898, "atoms_Å": "Ga 0.000 0.000 0.000; C 3.188 1.258 -0.022; C 2.053 2.200 -0.399; O 0.799 1.574 -0.345; H 3.217 0.402 -0.704; H 3.052 0.884 0.997; H 4.155 1.767 -0.072; H 2.217 2.586 -1.413; H 2.052 3.064 0.277"}}, {"species": "Ga(OEt)⁺", "spin": "doublet", "⟨S²⟩_in_ωB97M-V": 0.76, "starts_relaxed": {"by the learned potential": 14, "by DFT": 2}, "in_ωB97X-D3(BJ)": {"parts": [{"part": "Ga", "count": 1, "Hirshfeld_charge_e": 0.7, "Hirshfeld_spin": 0.01}, {"part": "OEt", "count": 1, "distances_Å": {"Ga–O": 2.219}, "Hirshfeld_charge_e": 0.3, "Hirshfeld_spin": 0.98}], "zero_point_energy_eV": 1.788, "atoms_Å": "Ga 0.000 0.000 0.000; C 3.188 1.633 -0.304; C 2.026 2.549 -0.614; O 0.778 2.012 -0.518; H 3.209 0.783 -0.991; H 3.132 1.268 0.725; H 4.131 2.172 -0.414; H 2.070 3.011 -1.626; H 1.999 3.474 0.005"}}], "notes_on_the_results": {"doubts": ["OEt keeps 1 imaginary mode, of up to 64i cm⁻¹, which pushing the atoms that way didn't remove."]}, "run_times": ["ωB97X-D3(BJ) relaxations of a neutral species, with its vibrations, and its single points in four functionals and with spin–orbit coupling, and its ions at that structure, its Hartree–Fock orbitals and its dipole in small fields, in PySCF, 3 runs (1 to 9 atoms): 36 to 380 s each on 4 vCPUs (AMD EPYC).", "CCSD(T) in a quadruple-zeta basis, in PySCF, 3 runs (9 atoms): 151 to 540 s each on 8 vCPUs (AMD EPYC).", "search over the ions' shapes, conformers and spins, with the learned potential OrbMol-v2, 2 runs (8 to 9 atoms): 25 to 68 s each on 4 vCPUs (AMD EPYC, Intel Xeon).", "ωB97X-D3(BJ) relaxations of a cation, with its vibrations, and its single points in four functionals and with spin–orbit coupling, in PySCF, 3 runs (1 to 9 atoms): 10 to 508 s each on 4 vCPUs (AMD EPYC).", "ωB97X-D3(BJ) relaxations of an anion, in PySCF (9 atoms): 450 s on 4 vCPUs (AMD EPYC).", "CCSD(T) in a quadruple-zeta basis, in PySCF, 6 runs (1 to 8 atoms): 9 to 244 s each on 4 vCPUs (AMD EPYC).", "ωB97X-D3(BJ) relaxations of an anion, with its vibrations, and its single points in four functionals and with spin–orbit coupling, in PySCF, 2 runs (1 to 8 atoms): 19 to 289 s each on 4 vCPUs (AMD EPYC)."]}